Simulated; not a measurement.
{"formula": "Zr2MnIr3", "space_group": "R-3m", "property": "Mössbauer parameters", "of": {"nucleus": "193Ir"}, "method": {"name": "r²SCAN", "program": "dft", "known_error": "These runs use the DFT code's usual PAW data, as the ground state did."}, "notes": ["The hyperfine field rests on the calculated magnetic order, leaves out its orbital and dipolar parts, which can be as large, and isn't given as a value. It has hardly been tested at this nucleus, and may be several times off.", "Spin–orbit coupling is left out, which can move the gradients at and beside Ir. In our tests it moved some heavy elements' by next to nothing, and Bi's in Bi₂Se₃ by over half.", "The gradients are those of the magnetic state, whose order, uneven filling of the orbitals or slight distortion can give a site a gradient or an asymmetry that the structure's symmetry forbids.", "A range runs over a site's atoms, which the magnetic state makes differ.", "The remaining notes are on the crystal's structure and ground state.", "r²SCAN can give a metal moments that are too large, or that the real one lacks, and can choose the wrong order."], "values": {"sites": {"Ir": {"isomer_shift_mm_per_s": {"from": 1.16, "to": 1.18}, "quadrupole_splitting_mm_per_s": -3.28, "Vzz_1e21_V_per_m2": -20.6, "asymmetry": {"from": 0.32, "to": 0.48}, "contact_hyperfine_field_T": null}}}, "structure": {"cell": {"a": 5.335, "c": 12.042}, "sites": [["Zr", "6c", 0, 0, 0.3726], ["Mn", "3a", 0, 0, 0], ["Ir", "9d", 0.5, 0, 0.5]], "relaxed_in": "r²SCAN", "starting_structure": "a guess, made by putting other elements into another crystal's structure, and relaxing or resizing it with learned potentials"}, "ground_state": {"method": "r²SCAN", "program": "dft", "energy_above_hull_meV_per_atom": 46, "magnetic_order": "antiferromagnetic"}, "notes_on_the_results": {"notes": ["The parameters are for atoms at rest. Velocities are for the γ ray of 73 keV. The splitting has the sign of eQVzz, for the ground level's tabulated quadrupole moment Q of +751 mb (Stone, IAEA, INDC(NDS)-0833, 2021).", "At Ir the calculation gives a contact hyperfine field of size 0.0 to 21.4 T.", "By Löwdin's projections in the DFT code, Ir's d orbitals hold 7.98 electrons, and dxy + dx²−y² − (dxz + dyz)/2 − dz² is +0.11, with z along the axis of Vzz. These counts move charge from anions to cations, so they compare only between sites with like neighbours, and to about 0.03 electron. A positive imbalance makes Vzz more positive, but uneven p orbitals, which aren't counted, often outweigh it.", "The isomer shift is against Ir metal, from the density at the nucleus by a straight line that is fitted to the measured shifts of 7 sites. So few sites make the known error itself unsure, and five of them are complex ions, which we calculated in salts of our own choice."]}, "run_times": {"this_property": ["r²SCAN single point with electric field gradients (12 atoms, 1,014 k-points, spin-polarised): 4.5 min on 16 vCPUs (Intel Xeon).", "r²SCAN single point with electric field gradients on a coarser k-mesh as a check (12 atoms, 500 k-points, spin-polarised): 2.1 min on 16 vCPUs (Intel Xeon).", "r²SCAN single point (12 atoms, 500 k-points, spin-polarised): 40 s on 16 vCPUs (AMD EPYC).", "Together these used 1.9 vCPU-hours."]}}